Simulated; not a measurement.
{"formula": "SrMg8Ir4", "space_group": "I4/mmm", "property": "orbital make-up of the electronic states", "method": {"name": "r²SCAN, with Löwdin's projections of the states", "program": "our DFT code", "known_error": "In our tests on 61 crystals, our DFT code and VASP agreed within 0.05 eV on a centre and 1 point on a share nine times in ten, but another choice of orbitals often changes a share by 10 to 60% of itself, and typically moves a centre by 0.1 eV, or by 0.3 for an early metal's d and 0.7 for a metal's p."}, "notes": ["Our DFT code projects the states on free atoms' orbitals, made orthogonal by Löwdin's method, and our own script averages over energy, so counts and shares are approximate.", "A shell's centre is the mean energy of the middle 80% of its filled states, over all its element's atoms, and its marks are the means around their 10% and 90% points. Its count includes its share of the bonds, so a formally empty shell has one too.", "Energies are from the Fermi level, and states are counted down to −12 eV. A shell may have gaps between its marks, so its centre is a mean and needn't be a level. Weight in a distant band can pull a mark far out, and the centre too.", "Densities of states are of both spins, and are converged to about 5%, except beside narrow peaks and in dips. Those at the Fermi level are averaged over about 0.1 eV, so beside a steep edge they take in its tail.", "The rest of the states lies in shells that aren't named, such as most elements' outer s, or in no orbital, as between the atoms. Most metals' empty p shells aren't projected on, so their neighbours' counts and shares take in part of that weight.", "The empty d shell of Sr is projected on for the shares, and not for the counts.", "The d shell of Sr is wide enough to take in part of the neighbours' states, so its weight at the Fermi level can be too high.", "These states are calculated without spin–orbit coupling, which would split Ir 5d."], "caution": "The crystal's structure or ground state is in some doubt; see the notes after the results.", "structure": {"cell": {"a": 9.252, "c": 5.665}, "sites": [["Sr", "2a", 0, 0, 0], ["Mg", "8i", 0.3319, 0, 0], ["Mg", "8j", 0.2715, 0.5, 0], ["Ir", "8f", 0.25, 0.25, 0.25]], "relaxed_in": "r²SCAN", "starting_structure": "a calculated one from the Alexandria database"}, "values": {"filled_shells": {"Ir 5d": {"electrons_per_atom": 8.6, "centre_eV": -2.25, "lower_mark_eV": -3.7, "upper_mark_eV": -0.6}}, "states_at_the_fermi_level_per_eV_per_atom": 0.53, "mean_states_per_eV_per_atom_in_ranges_from_the_fermi_level": {"−1.5 to 0 eV": 0.59, "−0.3 to 0 eV": 0.71, "0 to 0.3 eV": 0.48, "0 to 1.5 eV": 0.42}, "shares_at_the_fermi_level_percent": {"Ir 5d": 52, "Sr 4d": 9, "the rest": 39}, "states_at_the_fermi_level_per_eV_per_atom_of_its_element": {"Sr 4d": 0.64, "Ir 5d": 0.9}}, "ground_state": {"method": "r²SCAN", "program": "our DFT code", "energy_above_hull_meV_per_atom": 36, "magnetic_order": "antiferromagnetic", "kind_of_order_is_decided_in_this_method": false}, "notes_on_the_results": {"notes": ["Within 1.5 eV of the Fermi level the density of states, per eV and atom and averaged over about 0.1 eV, is highest (0.90) at −0.30 eV. It stays above half of that from −0.88 to +0.23 eV. Within 1.5 eV of the Fermi level it is lowest (0.34) at the upper end of that range.", "The remaining notes are on the crystal's structure and ground state.", "The magnetic order is undecided, since the lowest states are too close to rank with confidence. Only some starts reach its moments, and DFT often gives such a metal moments that the real one lacks, so this one's may not be real.", "Spin–orbit coupling takes the ground state's largest spin moment from 0.20 to 0.10 μB."]}, "run_times": {"this_property": ["Our DFT code, r²SCAN single point with density of states, 2 runs (13 atoms, 8×8×8 k-mesh, 14×14×14 k-mesh for the density of states, spin-polarised): 1.9 to 2.3 min each on 16 vCPUs (AMD EPYC).", "Of these, the runs added for the analysis of the shells (methods run: r²SCAN) used 30 vCPU-minutes.", "Of these, the runs added for the analysis of the Fermi level (methods run: r²SCAN) used 37 vCPU-minutes.", "A calculation may also rest on runs that weren't added for it."]}}